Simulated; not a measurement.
{"formula": "La5B4N9", "space_group": "Pbcm", "property": "phonon spectrum", "method": {"name": "harmonic phonons by finite displacements in r²SCAN", "program": "The DFT code for the forces and phonopy 4.13 for the interpolation, with our own scripts for the force constants and sums", "known_error": "In our tests of r²SCAN on insulators without moments, the highest optical frequency at Γ, without any longitudinal shift, was typically 1.3% from the measured one (91 crystals) and the entropy at 298 K 1.2% (62), with nine in ten within about 6 and 4%, but one soft polar mode was 30% too low."}, "notes": ["The force constants are from frozen waves at 8 distinct wavevectors, on a superlattice that is at least 15 Å across.", "The LO–TO splitting is from Born charges and ε∞ found by perturbation theory with r²SCAN.", "The optical frequencies at Γ are without the shift of the longitudinal modes.", "The sums over the modes are given whether or not the crystal survives to each temperature, and leave out anharmonicity and thermal expansion.", "An instability between the calculated wavevectors could be missed, as could a weak one to a uniform strain.", "The Debye temperature is that of a Debye spectrum with the same mean frequency, and can lie far from the usual one, which rests on the sound waves.", "The dispersion's lines are in the reciprocal axes of the conventional cell, and run from Γ up to the wave that doubles the primitive cell. A point with * is interpolated, which is least sure for the lowest branches, and can make a real mode imaginary. At ζ = 0 the longitudinal modes have their shift for that direction. Only the lowest and the highest modes are listed, and … stands for the rest.", "Wavevectors q are in the reciprocal axes of the conventional cell.", "The remaining notes are on the crystal's structure and ground state.", "The gap in r²SCAN is typically 20 to 30% too narrow, by our tests."], "structure": {"cell": {"a": 9.804, "b": 12.632, "c": 7.704}, "sites": [["La", "4c", 0.0101, 0.25, 0], ["La", "4d", 0.0053, 0.0049, 0.25], ["La", "4d", 0.3602, 0.8218, 0.25], ["La", "8e", 0.3456, 0.0853, 0.0035], ["B", "4d", 0.2441, 0.2588, 0.25], ["B", "4d", 0.4336, 0.5855, 0.25], ["B", "8e", 0.2263, 0.6288, 0.094], ["N", "4d", 0.1541, 0.3533, 0.25], ["N", "4d", 0.16, 0.6758, 0.25], ["N", "4d", 0.1785, 0.1533, 0.25], ["N", "4d", 0.3916, 0.2735, 0.25], ["N", "4d", 0.4669, 0.0022, 0.25], ["N", "8e", 0.1426, 0.5865, 0.5392], ["N", "8e", 0.3758, 0.6205, 0.0832]], "relaxed_in": "r²SCAN", "starting_structure": "a calculated one from the Materials Project"}, "values": {"has_imaginary_modes": false, "highest_frequency_cm-1": 1292, "optical_frequencies_at_gamma_cm-1": [57, 64, 64, 65, 69, 71, 76, 77, 80, 84, 86, 89, 95, 96, 97, 98, 99, 99, 104, 105, 105, 110, 110, 111, 112, 113, 114, 116, 118, 119, 120, 121, 124, 125, 126, 128, 129, 129, 133, 137, 141, 141, 142, 145, 150, 150, 151, 153, 156, 156, 157, 158, 162, 168, 172, 172, 176, 179, 180, 182, 182, 184, 185, 192, 195, 197, 200, 200, 200, 211, 213, 217, 222, 225, 225, 226, 231, 234, 236, 236, 237, 237, 237, 238, 244, 249, 250, 250, 252, 257, 259, 263, 265, 270, 276, 276, 281, 283, 284, 296, 296, 309, 312, 312, 314, 318, 319, 325, 325, 328, 328, 334, 343, 361, 368, 374, 386, 460, 463, 463, 463, 466, 469, 474, 479, 512, 513, 526, 529, 541, 543, 544, 551, 573, 577, 578, 590, 590, 602, 604, 606, 608, 612, 614, 618, 684, 684, 684, 690, 693, 699, 704, 705, 705, 707, 708, 712, 731, 733, 734, 737, 766, 766, 769, 770, 811, 812, 814, 816, 875, 881, 887, 892, 919, 920, 921, 923, 926, 928, 931, 931, 1021, 1024, 1026, 1027, 1030, 1030, 1037, 1056, 1098, 1098, 1100, 1100, 1125, 1125, 1126, 1127, 1136, 1137, 1137, 1139, 1167, 1173, 1183, 1191, 1206, 1208, 1212, 1214, 1273, 1283, 1283, 1285], "highest_longitudinal_frequency_at_gamma_cm-1": 1292, "frequencies_at_zone_boundary_cm-1": {"q = (0, 1/2, 0)": [38, 38, 44, 44, 66, 66, 72, 72, 74, 74, 76, 76, 79, 79, 91, 91, 96, 96, 99, 99, 104, 104, 107, 107, 107, 107, 110, 110, 112, 112, 116, 116, 118, 118, 121, 121, 121, 121, 130, 130, 133, 133, 135, 135, 140, 140, 142, 142, 153, 153, 158, 158, 164, 164, 165, 165, 174, 174, 176, 176, 177, 177, 181, 181, 182, 182, 195, 195, 197, 197, 204, 204, 208, 208, 222, 222, 225, 225, 230, 230, 234, 234, 236, 236, 243, 243, 246, 246, 250, 250, 255, 255, 260, 260, 261, 261, 280, 280, 280, 280, 283, 283, 306, 306, 310, 310, 314, 314, 325, 325, 331, 331, 338, 338, 341, 341, 376, 376, 386, 386, 463, 463, 464, 464, 466, 466, 477, 477, 512, 512, 527, 527, 542, 542, 547, 547, 576, 576, 583, 583, 598, 598, 604, 604, 609, 609, 617, 617, 684, 684, 688, 688, 696, 696, 705, 705, 708, 708, 709, 709, 734, 734, 736, 736, 766, 766, 769, 769, 812, 812, 818, 818, 881, 881, 886, 886, 921, 921, 921, 921, 927, 927, 931, 931, 1024, 1024, 1029, 1029, 1029, 1029, 1051, 1051, 1099, 1099, 1103, 1103, 1125, 1125, 1127, 1127, 1137, 1137, 1138, 1138, 1170, 1170, 1190, 1190, 1207, 1207, 1213, 1213, 1283, 1283, 1283, 1283], "q = (1/2, 0, 0)": [46, 51, 54, 54, 62, 65, 67, 70, 72, 74, 80, 81, 82, 85, 91, 93, 96, 97, 98, 98, 99, 101, 101, 106, 106, 110, 110, 110, 110, 112, 119, 120, 122, 124, 124, 126, 126, 127, 127, 131, 131, 132, 133, 137, 138, 141, 141, 143, 146, 150, 150, 157, 160, 160, 162, 165, 171, 171, 174, 177, 177, 177, 180, 180, 183, 187, 196, 197, 197, 197, 203, 210, 215, 216, 221, 221, 225, 225, 226, 230, 232, 232, 232, 238, 239, 239, 240, 240, 246, 248, 256, 258, 261, 267, 267, 270, 271, 271, 275, 281, 289, 294, 298, 299, 302, 309, 312, 319, 320, 322, 327, 329, 334, 338, 338, 344, 370, 379, 385, 385, 457, 459, 464, 466, 468, 471, 476, 481, 513, 515, 535, 539, 541, 541, 543, 544, 574, 576, 580, 587, 595, 601, 602, 604, 609, 612, 613, 616, 684, 684, 685, 693, 694, 701, 704, 704, 705, 707, 708, 710, 731, 734, 735, 735, 766, 766, 769, 770, 812, 812, 814, 815, 875, 882, 887, 891, 920, 921, 922, 923, 927, 928, 930, 932, 1021, 1024, 1026, 1027, 1029, 1031, 1039, 1050, 1098, 1099, 1110, 1110, 1124, 1124, 1127, 1130, 1136, 1138, 1140, 1143, 1166, 1177, 1190, 1206, 1209, 1211, 1214, 1243, 1273, 1283, 1283, 1291], "q = (1/2, 1/2, 0)": [55, 55, 62, 62, 63, 63, 68, 68, 70, 70, 78, 78, 78, 78, 90, 90, 95, 95, 103, 103, 104, 104, 105, 105, 108, 108, 112, 112, 114, 114, 116, 116, 119, 119, 122, 122, 123, 123, 127, 127, 134, 134, 134, 134, 137, 137, 139, 139, 153, 153, 155, 155, 162, 162, 166, 166, 167, 167, 174, 174, 179, 179, 184, 184, 186, 186, 193, 193, 197, 197, 210, 210, 216, 216, 224, 224, 225, 225, 228, 228, 229, 229, 235, 235, 237, 237, 241, 241, 244, 244, 253, 253, 260, 260, 261, 261, 283, 283, 285, 285, 287, 287, 299, 299, 311, 311, 312, 312, 322, 322, 329, 329, 338, 338, 338, 338, 376, 376, 383, 383, 461, 461, 462, 462, 468, 468, 479, 479, 514, 514, 537, 537, 542, 542, 542, 542, 576, 576, 583, 583, 597, 597, 605, 605, 610, 610, 615, 615, 684, 684, 689, 689, 698, 698, 705, 705, 707, 707, 708, 708, 734, 734, 734, 734, 766, 766, 769, 769, 812, 812, 815, 815, 881, 881, 886, 886, 921, 921, 922, 922, 927, 927, 931, 931, 1025, 1025, 1028, 1028, 1030, 1030, 1041, 1041, 1098, 1098, 1111, 1111, 1125, 1125, 1129, 1129, 1137, 1137, 1141, 1141, 1170, 1170, 1207, 1207, 1211, 1211, 1213, 1213, 1277, 1277, 1288, 1288], "q = (0, 0, 1/2)": [60, 60, 62, 62, 74, 74, 78, 78, 83, 83, 84, 84, 92, 92, 98, 98, 98, 98, 100, 100, 102, 102, 105, 105, 107, 107, 112, 112, 114, 114, 118, 118, 119, 119, 121, 121, 127, 127, 128, 128, 134, 134, 138, 138, 140, 140, 146, 146, 152, 152, 157, 157, 164, 164, 165, 165, 169, 169, 172, 172, 188, 188, 190, 190, 192, 192, 200, 200, 204, 204, 211, 211, 215, 215, 218, 218, 223, 223, 226, 226, 234, 234, 238, 238, 241, 241, 244, 244, 248, 248, 249, 249, 260, 260, 262, 262, 265, 265, 276, 276, 283, 283, 301, 301, 306, 306, 309, 309, 323, 323, 324, 324, 340, 340, 345, 345, 371, 371, 375, 375, 454, 454, 457, 457, 480, 480, 485, 485, 528, 528, 531, 531, 535, 535, 542, 542, 580, 580, 588, 588, 592, 592, 599, 599, 617, 617, 622, 622, 684, 684, 686, 686, 695, 695, 703, 703, 707, 707, 707, 707, 730, 730, 733, 733, 768, 768, 768, 768, 812, 812, 812, 812, 877, 877, 889, 889, 919, 919, 920, 920, 928, 928, 928, 928, 1025, 1025, 1026, 1026, 1032, 1032, 1047, 1047, 1095, 1095, 1098, 1098, 1132, 1132, 1132, 1132, 1138, 1138, 1147, 1147, 1181, 1181, 1181, 1181, 1232, 1232, 1240, 1240, 1264, 1264, 1267, 1267], "q = (1/2, 0, 1/2)": [65, 65, 68, 68, 77, 77, 77, 77, 83, 83, 84, 84, 88, 88, 92, 92, 97, 97, 99, 99, 101, 101, 105, 105, 106, 106, 107, 107, 111, 111, 111, 111, 122, 122, 126, 126, 130, 130, 131, 131, 140, 140, 140, 140, 143, 143, 145, 145, 148, 148, 155, 155, 160, 160, 167, 167, 167, 167, 169, 169, 191, 191, 194, 194, 197, 197, 201, 201, 201, 201, 215, 215, 217, 217, 218, 218, 222, 222, 226, 226, 228, 228, 236, 236, 238, 238, 243, 243, 246, 246, 252, 252, 256, 256, 262, 262, 274, 274, 274, 274, 290, 290, 300, 300, 304, 304, 305, 305, 318, 318, 336, 336, 340, 340, 343, 343, 364, 364, 372, 372, 457, 457, 459, 459, 476, 476, 476, 476, 530, 530, 535, 535, 542, 542, 545, 545, 583, 583, 584, 584, 587, 587, 598, 598, 619, 619, 622, 622, 684, 684, 687, 687, 695, 695, 703, 703, 707, 707, 707, 707, 730, 730, 733, 733, 768, 768, 769, 769, 812, 812, 812, 812, 877, 877, 888, 888, 918, 918, 920, 920, 928, 928, 929, 929, 1026, 1026, 1027, 1027, 1028, 1028, 1044, 1044, 1099, 1099, 1100, 1100, 1128, 1128, 1132, 1132, 1139, 1139, 1142, 1142, 1181, 1181, 1188, 1188, 1233, 1233, 1242, 1242, 1263, 1263, 1268, 1268], "q = (0, 1/2, 1/2)": [67, 67, 67, 67, 74, 74, 74, 74, 83, 83, 83, 83, 89, 89, 89, 89, 100, 100, 100, 100, 103, 103, 103, 103, 111, 111, 111, 111, 118, 118, 118, 118, 123, 123, 123, 123, 128, 128, 128, 128, 135, 135, 135, 135, 141, 141, 141, 141, 150, 150, 150, 150, 166, 166, 166, 166, 172, 172, 172, 172, 186, 186, 186, 186, 194, 194, 194, 194, 211, 211, 211, 211, 221, 221, 221, 221, 222, 222, 222, 222, 233, 233, 233, 233, 239, 239, 239, 239, 252, 252, 252, 252, 258, 258, 258, 258, 273, 273, 273, 273, 291, 291, 291, 291, 309, 309, 309, 309, 323, 323, 323, 323, 346, 346, 346, 346, 373, 373, 373, 373, 456, 456, 456, 456, 483, 483, 483, 483, 529, 529, 529, 529, 538, 538, 538, 538, 587, 587, 587, 587, 594, 594, 594, 594, 618, 618, 618, 618, 685, 685, 685, 685, 699, 699, 699, 699, 707, 707, 707, 707, 732, 732, 732, 732, 768, 768, 768, 768, 812, 812, 812, 812, 883, 883, 883, 883, 920, 920, 920, 920, 928, 928, 928, 928, 1026, 1026, 1026, 1026, 1039, 1039, 1039, 1039, 1097, 1097, 1097, 1097, 1132, 1132, 1132, 1132, 1142, 1142, 1142, 1142, 1181, 1181, 1181, 1181, 1236, 1236, 1236, 1236, 1266, 1266, 1266, 1266], "q = (1/2, 1/2, 1/2)": [68, 68, 68, 68, 77, 77, 77, 77, 85, 85, 85, 85, 88, 88, 88, 88, 95, 95, 95, 95, 103, 103, 103, 103, 105, 105, 105, 105, 118, 118, 118, 118, 123, 123, 123, 123, 132, 132, 132, 132, 139, 139, 139, 139, 141, 141, 141, 141, 151, 151, 151, 151, 166, 166, 166, 166, 168, 168, 168, 168, 191, 191, 191, 191, 198, 198, 198, 198, 211, 211, 211, 211, 220, 220, 220, 220, 225, 225, 225, 225, 228, 228, 228, 228, 237, 237, 237, 237, 248, 248, 248, 248, 255, 255, 255, 255, 284, 284, 284, 284, 287, 287, 287, 287, 310, 310, 310, 310, 327, 327, 327, 327, 344, 344, 344, 344, 366, 366, 366, 366, 459, 459, 459, 459, 476, 476, 476, 476, 533, 533, 533, 533, 543, 543, 543, 543, 583, 583, 583, 583, 593, 593, 593, 593, 620, 620, 620, 620, 685, 685, 685, 685, 699, 699, 699, 699, 707, 707, 707, 707, 732, 732, 732, 732, 768, 768, 768, 768, 812, 812, 812, 812, 882, 882, 882, 882, 919, 919, 919, 919, 928, 928, 928, 928, 1026, 1026, 1026, 1026, 1037, 1037, 1037, 1037, 1099, 1099, 1099, 1099, 1130, 1130, 1130, 1130, 1141, 1141, 1141, 1141, 1185, 1185, 1185, 1185, 1237, 1237, 1237, 1237, 1265, 1265, 1265, 1265]}, "dispersion_cm-1": {"(ζ, 0, 0)": {"ζ = 0": [0, 0, 0, 57, 64, 64, 65, 69, 71, 76, 77, 80, 84, 86, 89, 95, 96, "…", 1244, 1273, 1283, 1283, 1292], "ζ = 1/4*": [26, 29, 54, 60, 62, 65, 67, 67, 72, 72, 75, 78, 84, 85, 86, "…", 1243, 1273, 1283, 1283, 1291], "ζ = 1/2": [46, 51, 54, 54, 62, 65, 67, 70, 72, 74, 80, 81, 82, 85, 91, "…", 1243, 1273, 1283, 1283, 1291]}, "(0, ζ, 0)": {"ζ = 0": [0, 0, 0, 57, 64, 64, 65, 69, 71, 76, 77, 80, 84, 86, 89, 95, 96, "…", 1214, 1283, 1283, 1283, 1285], "ζ = 1/4*": [20, 23, 40, 52, 59, 65, 66, 69, 72, 76, 77, 78, 83, 86, 90, "…", 1214, 1283, 1283, 1283, 1284], "ζ = 1/2": [38, 38, 44, 44, 65, 65, 72, 72, 73, 73, 76, 76, 79, 79, 91, 91, 96, 96, 99, 99, 104, 104, 107, 107, 107, 107, 110, 110, 111, 111, "…", 1190, 1190, 1207, 1207, 1213, 1213, 1283, 1283, 1283, 1283]}, "(0, 0, ζ)": {"ζ = 0": [0, 0, 0, 57, 64, 65, 65, 69, 71, 76, 77, 80, 84, 86, 89, 96, 96, "…", 1230, 1273, 1283, 1283, 1285], "ζ = 1/4*": [33, 34, 60, 67, 67, 70, 72, 73, 77, 82, 83, 84, 85, 89, 90, 93, "…", 1236, 1270, 1275, 1276, 1278], "ζ = 1/2": [60, 60, 62, 62, 74, 74, 78, 78, 83, 83, 84, 84, 92, 92, 98, 98, 98, 98, 100, 100, 102, 102, 105, 105, 107, 107, 112, 112, 114, 114, 118, 118, "…", 1181, 1181, 1181, 1181, 1232, 1232, 1240, 1240, 1264, 1264, 1267, 1267]}}, "density_of_states": {"bin_width_cm-1": 100, "percent_of_modes": [9, 23, 16, 8, 4, 7, 5, 6, 4, 4, 5, 6, 4]}, "mean_frequency_cm-1": 476, "mean_frequency_by_element_cm-1": {"La": 129, "B": 822, "N": 516}, "debye_temperature_of_the_mean_frequency_K": 914, "widest_gap_cm-1": 89, "branch_groups": [{"branches": 120, "range_cm-1": [0, 396], "kinetic_energy_percent": {"La": 50, "N": 44}}, {"branches": 8, "range_cm-1": [454, 486], "kinetic_energy_percent": {"N": 90}}, {"branches": 8, "range_cm-1": [512, 552], "kinetic_energy_percent": {"N": 82, "B": 18}}, {"branches": 12, "range_cm-1": [573, 622], "kinetic_energy_percent": {"N": 81, "B": 18}}, {"branches": 12, "range_cm-1": [684, 713], "kinetic_energy_percent": {"B": 63, "N": 37}}, {"branches": 4, "range_cm-1": [730, 737], "kinetic_energy_percent": {"B": 57, "N": 43}}, {"branches": 4, "range_cm-1": [766, 770], "kinetic_energy_percent": {"B": 83, "N": 17}}, {"branches": 4, "range_cm-1": [811, 819], "kinetic_energy_percent": {"N": 75, "B": 25}}, {"branches": 4, "range_cm-1": [875, 892], "kinetic_energy_percent": {"N": 99}}, {"branches": 8, "range_cm-1": [917, 932], "kinetic_energy_percent": {"N": 86, "B": 14}}, {"branches": 8, "range_cm-1": [1021, 1056], "kinetic_energy_percent": {"B": 62, "N": 38}}, {"branches": 4, "range_cm-1": [1095, 1113], "kinetic_energy_percent": {"B": 69, "N": 31}}, {"branches": 16, "range_cm-1": [1124, 1244], "kinetic_energy_percent": {"B": 65, "N": 35}}, {"branches": 4, "range_cm-1": [1263, 1292], "kinetic_energy_percent": {"B": 66, "N": 34}}], "zero_point_energy_meV_per_atom": 88.6, "vibrational_free_energy_meV_per_atom": {"50 K": 88, "100 K": 87, "200 K": 77, "298 K": 61, "600 K": -21, "1000 K": -180}, "vibrational_entropy_J_per_K_mol_atoms": {"50 K": 1.5, "100 K": 5.5, "200 K": 12.8, "298 K": 18.8, "600 K": 32.2, "1000 K": 43.8}, "isochoric_heat_capacity_J_per_K_mol_atoms": {"50 K": 3.4, "100 K": 8.1, "200 K": 13.3, "298 K": 16.6, "600 K": 21.5, "1000 K": 23.5}, "isochoric_specific_heat_at_298_K_J_per_g_K": 0.345, "mean_on_site_force_constant_N_per_m": {"La": 168, "B": 498, "N": 301}, "rms_displacement_along_one_axis_at_298_K_Å": {"La": 0.071, "B": 0.069, "N": 0.087}, "rms_displacement_along_one_axis_at_0_K_Å": {"La": 0.033, "B": 0.051, "N": 0.059}, "rms_displacement_by_axis_at_298_K_Å": {"La": {"a": 0.071, "b": 0.072, "c": 0.071}, "B": {"a": 0.068, "b": 0.071, "c": 0.068}, "N": {"a": 0.078, "b": 0.089, "c": 0.095}}}, "ground_state": {"method": "r²SCAN", "program": "dft", "energy_above_hull_meV_per_atom": 3, "magnetic_order": "none"}, "notes_on_the_results": {"notes": ["The zone's boundary is listed only where a wave doubles the cell. The softest mode there has 83% of its kinetic energy on La and 13% on N, and moves the atoms mostly along c."]}, "run_times": {"this_property": ["r²SCAN single point, 269 runs: from 27 s (72 atoms, 32 k-points) to 5.5 min (144 atoms, 16 k-points) on 16 vCPUs, summing to 8.4 h.", "r²SCAN DFPT permittivity and Born charges with their ground state (72 atoms, 24 k-points, further k-points of its own for the field's response): 3.1 min on 16 vCPUs (Intel Xeon).", "phonopy, phonon spectrum and thermal properties from given force constants (72 atoms): 46 s on 4 vCPUs (Intel Xeon).", "phonopy, phonon density of states from given force constants (72 atoms): 5 s on 4 vCPUs (Intel Xeon).", "phonopy, phonon dispersion from given force constants (72 atoms): 5 s on 4 vCPUs (Intel Xeon).", "Together these used 136 vCPU-hours."]}}